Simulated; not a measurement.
{"formula": "Hf3ZrBi2P2", "space_group": "P3m1", "property": "relaxed structure and formation energy", "method": {"name": "r²SCAN", "program": "dft", "known_error": "On compounds other than oxides and halides in our tests, it missed measured formation enthalpies by 0.06 eV per atom and volumes by 1.6% on average. Its competing phases and elements may have used any of our builds. Put on one zero, their energies agreed within 0.13 meV per atom in nine of ten, but about one magnetic run in fifty ended in another state."}, "notes": ["A learned potential took the relaxation's first steps, and DFT finished it. No distortion of lower symmetry was looked for, except any that an order of spins or orbitals brings, so the crystal may be unstable against one.", "The hull is built from a list of measured and predicted phases of these elements, in the same method. Most of those were relaxed by a learned potential and then loosely by DFT, which in a few left the potential's cell as it was.", "In our tests the cohesive energies of 22 transition metals missed by 0.4 eV per atom on average, and a compound carries its elements' errors in proportion.", "Without spin–orbit coupling, which lowers free atoms of Tl, Pb, Bi and Po, the cohesive energy is too high.", "The states at the Fermi level are averaged over about 0.1 eV.", "A label such as Hf1 counts that element's sites, in the structure's order.", "Our list of phases has no other structure of this formula, so none was compared."], "structure": {"cell": {"a": 3.844, "c": 13.402}, "sites": [["Hf", "1a", 0, 0, 0], ["Hf", "1a", 0, 0, 0.3021], ["Hf", "1b", "1/3", "2/3", 0.4973], ["Zr", "1b", "1/3", "2/3", 0.8022], ["Bi", "1a", 0, 0, 0.6484], ["Bi", "1b", "1/3", "2/3", 0.1512], ["P", "1c", "2/3", "1/3", 0.3996], ["P", "1c", "2/3", "1/3", 0.9034]], "relaxed_in": "r²SCAN", "before_relaxation": {"source": "a calculated one from the Open Quantum Materials Database", "space_group": "P3m1", "cell": {"a": 3.846, "c": 13.509}, "sites": [["Hf", "1a", 0, 0, 0], ["Hf", "1a", 0, 0, 0.304], ["Hf", "1b", "1/3", "2/3", 0.4977], ["Zr", "1b", "1/3", "2/3", 0.8038], ["Bi", "1a", 0, 0, 0.6495], ["Bi", "1b", "1/3", "2/3", 0.1518], ["P", "1c", "2/3", "1/3", 0.401], ["P", "1c", "2/3", "1/3", 0.9037]]}}, "values": {"formation_energy_eV_per_atom": -0.967, "energy_above_hull_meV_per_atom": 0, "cohesive_energy_eV_per_atom": 5.48, "band_gap_eV": 0.0, "states_at_fermi_level_per_eV_per_atom": 0.24, "unenhanced_sommerfeld_coefficient_mJ_per_K2_per_mol_of_atoms": 0.56, "density_g_per_cm3": 10.71, "volume_Å3_per_atom": 21.44, "magnetic_order": "none", "formation_energy_with_spin_orbit_eV_per_atom": -0.958, "band_gap_with_spin_orbit_eV": 0.0, "states_at_fermi_level_with_spin_orbit_per_eV_per_atom": 0.22, "dimensions_of_bonding": 3, "is_polar": true, "nearest_neighbours_Å": {"Hf–P": 2.57, "Zr–P": 2.6, "Hf–Bi": 3.0}, "neighbours": {"Hf1": "3 P at 2.57 Å, 3 Bi at 3.01 Å and 3 Zr at 3.46 Å", "Hf2 and Hf3": "3 P at 2.58 Å, 3 Bi at 3.00 Å and 3 Hf at 3.43 Å", "Zr": "3 P at 2.60 Å, 3 Bi at 3.03 Å and 3 Hf at 3.46 Å", "Bi1": "3 Hf at 3.00 Å and 3 Zr at 3.03 Å", "Bi2": "6 Hf (3 at 3.00 and 3 at 3.01 Å) [trigonal prism]", "P1": "6 Hf at 2.58 Å [PHf₆ octahedron, angles 83 to 97°]", "P2": "3 Hf at 2.57 Å and 3 Zr at 2.60 Å [PHf₃Zr₃ octahedron, angles 84 to 97°]"}, "shortest_distances_of_other_pairs_Å": {"Zr–Zr": 3.84, "Bi–Bi": 3.84}, "lowest_mixture_of_other_formulas": [{"formula": "Hf2BiP", "space_group": "P6_3/mmc", "share_of_atoms": 0.5, "formation_energy_eV_per_atom": -0.914, "structure_is_by_analogy": true}, {"formula": "HfZrBiP", "space_group": "P6_3mc", "share_of_atoms": 0.5, "formation_energy_eV_per_atom": -1.021, "structure_is_from": "OQMD"}], "energy_above_that_mixture_meV_per_atom": 0}, "notes_on_the_results": {"notes": ["The values with spin–orbit coupling rest on a further run, with no atom moved. All the others leave it out. The coupling's change in the states at the Fermi level is only rough, above all near a band's edge, since its tetrahedra aren't corrected for the bands' curvature.", "Through its 3 P, Hf1 shares edges with 3 Zr, and corners with 6 Hf (Hf–P–Hf 97°) and 3 Zr. Through their 3 P, Hf2 and Hf3 each share edges with 3 Hf, and corners with 9 Hf (Hf–P–Hf 96 to 180°). Through its 3 P, Zr shares edges with 3 Hf, and corners with 3 Hf and 6 Zr (Zr–P–Zr 95°). That count leaves out Bi.", "The formation energy is relative to hcp Hf, ω-Zr (lower in r²SCAN than its usual form), rhombohedral Bi and black P (measured enthalpies usually start from red P or else from white P, which lies higher).", "No lower state came from starting with parallel spins.", "Its electrons could fill whole bands, but these overlap the next by at least 0.76 eV."]}, "run_times": {"relaxation_and_ground_state": ["The learned potential PET-MAD, first guess at the structure, which DFT may not use (8 atoms): 8 s on 4 vCPUs (AMD EPYC).", "r²SCAN single point, 5 runs (8 atoms): from 12 s (72 k-points, spin-polarised) to 31 s (676 k-points) on 4 vCPUs (Intel Xeon), summing to 1.7 min.", "r²SCAN relaxation (8 atoms, 300 k-points, 4 steps): 9 s on 16 vCPUs (Intel Xeon).", "r²SCAN single point with band energies, 2 runs (8 atoms, 300 k-points): 16 s (bands at 178 k-points) and 30 s (bands at 577 k-points) on 16 vCPUs (Intel Xeon).", "r²SCAN single point with band energies, 2 runs (8 atoms, 300 k-points, bands at 20 k-points): 19 to 23 s each on 4 vCPUs (Intel Xeon).", "r²SCAN single point with density of states (8 atoms, 144 k-points, 1,152-point k-mesh for the density of states): 31 s on 4 vCPUs (Intel Xeon).", "r²SCAN+SOC single point with density of states (8 atoms, 144 k-points, 1,152-point k-mesh for the density of states): 40 s on 16 vCPUs (AMD EPYC).", "Together these used 37 vCPU-minutes."]}}